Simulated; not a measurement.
{"material": "an amorphous solid of 30.0% Li₂O, 70.0% GeO₂ by moles", "nominal_atomic_percent": {"Ge": 23.33, "Li": 20.0, "O": 56.67}, "how_its_cells_were_made": "The learned potential PET-MAD-S 1.6 cooled 6 melts of about 100 atoms (starting temperature 3300 to 3600 K) at 90 to 98 K/ps, with its pressure corrected to DFT's, to 45% of their starting temperature, and then to 300 K in a few ps. VASP, in r²SCAN+rVV10 without spin, then relaxed each glass's atoms and volume at 0 K. Springs kept the hot anions from pairing. So fast a quench leaves more disorder than a real glass has, and the composition may really crystallise or unmix.", "cells": 6, "density": {"method": "The volume that VASP's r²SCAN+rVV10 gave after the learned potential's quench.", "known_error": "It was 4% from the measured density (root mean square) in 45 oxide glasses and dense films.", "g_per_cm3": 3.74}, "thermal_conductivity": {"method": "Calculated by the harmonic theory of Allen and Feldman, in r²SCAN+rVV10 without spin, by our plane-wave PAW DFT code. That relaxed each cell's atoms again at its volume, to 0.003 eV/Å, and found its force constants by perturbation theory, at 500 eV and Γ. They were interpolated to 4×4×4 wavevectors, with the long-ranged forces of the Born charges. A mode's diffusivity sums its couplings to the others by the heat flux, and we gave that sum's delta function a Gaussian's standard deviation of 1.2 meV, which is four spacings of the lower half of the modes. The modes have Bose–Einstein statistics, and the structure is frozen at every temperature. Anharmonicity, the long free paths of sound waves, any electrons' heat and a film's interfaces are left out.", "known_error": "It usually reads low, and it failed its check on films. For about 55 bulk oxide glasses at room temperature, it gave a median 0.8 of the measured value, and 0.65 to 1.1 for eight in ten. About a quarter of those were measured as diffusivities, which we multiplied by our own heat capacities. For 19 oxide and nitride films the median was 0.8 too, but that range was 0.5 to 1.6, and it predicted the changes between one laboratory's films no better than assuming none. In–Zn and In–Ga–Zn oxides read 0.45 to 0.75, and no oxide of Hf or Zr could be checked. Other temperatures are nearly unchecked, and the cold values can be much lower still, as Si₃N₄'s was at 100 K.", "numerical_tests": "In tests on three to fourteen oxide cells each, other k-points, a higher cutoff or HSE06 moved the value at 300 K by under 2%. Twice the atoms moved Al₂O₃'s by 2%, and SiO₂'s by −1 ± 8%. VASP's force constants, with our own sum, agreed within 3% in two cells.", "at_300_k_w_per_m_k": 0.805, "its_standard_error_over_the_cells": 0.01, "by_cell_at_300_k_w_per_m_k": {"1": 0.798, "2": 0.78, "3": 0.8, "4": 0.814, "5": 0.781, "6": 0.855}, "thermal_diffusivity_at_300_k_mm2_per_s": 0.331, "by_temperature_w_per_m_k": {"100 K": 0.423, "150 K": 0.58, "200 K": 0.684, "250 K": 0.755, "300 K": 0.805, "400 K": 0.868, "500 K": 0.903, "600 K": 0.925}}, "minimum_thermal_conductivity": {"method": "Cahill and Pohl's formula, for comparison, with the speeds of sound from Voigt's averages of VASP's r²SCAN+rVV10 elastic constants. For those a learned potential proposed how the ions follow a strain.", "known_error": "For about 75 oxides and nitrides, the value at 300 K was a median 1.0 times the measured one, and 0.7 to 1.6 for eight in ten. Such cells' Young's moduli average about a fifth under the measured ones, so the speeds are probably a tenth low.", "longitudinal_and_transverse_speeds_km_per_s": [4.83, 2.65], "at_300_k_w_per_m_k": 0.96, "at_high_temperature_w_per_m_k": 1.1}, "thermodynamics": {"method": "Our harmonic sums over the same r²SCAN+rVV10 modes of our DFT code, at constant volume.", "known_error": "They weren't checked against measurements. They leave out anharmonicity, expansion, the glass transition and the configurational entropy.", "heat_capacity_j_per_g_k": {"100 K": 0.254, "150 K": 0.392, "200 K": 0.501, "250 K": 0.586, "300 K": 0.65, "400 K": 0.737, "500 K": 0.789, "600 K": 0.822}, "vibrational_entropy_at_300_k_j_per_k_and_mole_of_atoms": 18.0, "zero_point_energy_mev_per_atom": 76.7}, "vibrations": {"method": "Our sums over the same harmonic r²SCAN+rVV10 modes and Allen–Feldman diffusivities of our DFT code, with the cells pooled. A participation ratio is 1 where all atoms share a mode's energy equally.", "known_error": "They weren't checked against measurements. In four cells of various glasses, VASP's wavenumbers agreed within about 5 cm⁻¹ (root mean square). So small a cell describes the lowest band poorly, and overstates a localised mode's participation ratio.", "columns": ["per cent of the modes", "their mean diffusivity in mm²/s", "per cent of the conductivity at 300 K", "their mean participation ratio at Γ", "per cent of the infrared intensity at Γ, by the Born charges of every cell"], "by_wavenumber_per_cm": {"0 to 100": [7.4, 0.661, 20.5, 0.36, 0.5], "100 to 200": [15.7, 0.413, 26.2, 0.41, 3.3], "200 to 300": [17.9, 0.362, 24.3, 0.45, 10.3], "300 to 400": [14.4, 0.296, 14.4, 0.38, 13.2], "400 to 500": [11.2, 0.183, 6.0, 0.25, 13.7], "500 to 600": [10.9, 0.159, 4.3, 0.21, 12.3], "600 to 700": [4.3, 0.103, 0.9, 0.11, 6.9], "700 to 800": [6.5, 0.141, 1.4, 0.13, 23.9], "800 to 900": [8.8, 0.157, 1.7, 0.15, 12.4], "900 to 1000": [2.8, 0.086, 0.2, 0.06, 3.2], "1000 to 1100": [0.1, 0.03, 0.0, 0.02, 0.2]}}, "dielectric_response": {"method": "Perturbation theory in r²SCAN+rVV10 by our DFT code, on a shifted 2×2×2 mesh, with the ions' part from the harmonic modes at Γ. One soft mode can dominate that part in a cell, so these are medians over every cell.", "known_error": "These weren't themselves checked against measurements. In 356 oxide cells both constants were a median 2% above those of a method in VASP, whose static constant erred by about 25% against measured oxides. That one was 1.6 to 1.8 times too high for five of nine films with much La or Zr, and only 0.4 to 0.6 of the four highest measured constants, those of Nb₂O₅, SrTa₂O₆, LaLuO₃ and a bismuth borate.", "electronic_dielectric_constant": 2.9, "static_dielectric_constant": 8.44, "mean_born_charges_e": {"Ge": 3.27, "Li": 1.08, "O": -1.73}}, "run_times": ["r²SCAN+rVV10 relaxation, perturbation theory with a field and Allen–Feldman sums in our DFT code, 6 runs (99 to 102 atoms): 375 to 452 s each on 16 vCPUs (AMD EPYC)."]}